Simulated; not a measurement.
{"formula": "RuRh", "space_group": "P-3m1", "property": "orbital make-up of the electronic states", "method": {"name": "r²SCAN, with Löwdin's projections of the states", "program": "our DFT code", "known_error": "In our tests on 61 crystals, our DFT code and VASP agreed within 0.05 eV on a centre and 1 point on a share nine times in ten, but another choice of orbitals often changes a share by 10 to 60% of itself, and typically moves a centre by 0.1 eV, or by 0.3 for an early metal's d and 0.7 for a metal's p."}, "notes": ["Our DFT code projects the states on free atoms' orbitals, made orthogonal by Löwdin's method, and our own script averages over energy, so counts and shares are approximate.", "A shell's centre is the mean energy of the middle 80% of its filled states, over all its element's atoms, and its marks are the means around their 10% and 90% points. Its count includes its share of the bonds, so a formally empty shell has one too.", "Energies are from the Fermi level, and states are counted down to −12 eV. A shell may have gaps between its marks, so its centre is a mean and needn't be a level. Weight in a distant band can pull a mark far out, and the centre too.", "Densities of states are of both spins, and are converged to about 5%, except beside narrow peaks and in dips. Those at the Fermi level are averaged over about 0.1 eV, so beside a steep edge they take in its tail.", "The rest of the states lies in shells that aren't named, such as most elements' outer s, or in no orbital, as between the atoms. Most metals' empty p shells aren't projected on, so their neighbours' counts and shares take in part of that weight."], "caution": "The crystal's structure or ground state is in some doubt; see the notes after the results.", "structure": {"cell": {"a": 2.706, "c": 8.592}, "sites": [["Ru", "2d", "1/3", "2/3", 0.1202], ["Rh", "2d", "1/3", "2/3", 0.6304]], "relaxed_in": "r²SCAN", "starting_structure": "a calculated one from the Alexandria database"}, "values": {"filled_shells": {"Ru 4d": {"electrons_per_atom": 7.1, "centre_eV": -3.5, "lower_mark_eV": -6.0, "upper_mark_eV": -1.0}, "Rh 4d": {"electrons_per_atom": 8.1, "centre_eV": -3.22, "lower_mark_eV": -5.6, "upper_mark_eV": -0.8}}, "states_at_the_fermi_level_per_eV_per_atom": 1.02, "mean_states_per_eV_per_atom_in_ranges_from_the_fermi_level": {"−1.5 to 0 eV": 0.94, "−0.3 to 0 eV": 0.84, "0 to 0.3 eV": 1.16, "0 to 1.5 eV": 1.32}, "shares_at_the_fermi_level_percent": {"Rh 4d": 55, "Ru 4d": 41, "the rest": 5}, "states_at_the_fermi_level_per_eV_per_atom_of_its_element": {"Ru 4d": 0.83, "Rh 4d": 1.12}}, "ground_state": {"method": "r²SCAN", "program": "our DFT code", "energy_above_hull_meV_per_atom": 0, "magnetic_order": "none"}, "notes_on_the_results": {"notes": ["Within 1.5 eV of the Fermi level the density of states, per eV and atom and averaged over about 0.1 eV, is highest (1.65) at +0.95 eV. It stays above half of that from −0.13 to +1.48 eV. Within 1.5 eV of the Fermi level it is lowest (0.67) at the upper end of that range.", "The remaining notes are on the crystal's structure and ground state.", "Learned potentials relaxed some other structures of this formula and put them higher, and DFT didn't calculate them, so one may still be lower."]}, "run_times": {"this_property": ["Our DFT code, r²SCAN single point with density of states (4 atoms, 900 k-points, 6,272-point k-mesh for the density of states): 39 s on 4 vCPUs (Intel Xeon)."]}}